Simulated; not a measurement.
{"step": "Rh(C2H4)Cl2* → RhCl2* + C2H4*", "face": "Rh(111)", "about": "Part of a network of reactions for the thermal atomic layer deposition of Rh on itself. The slab was cut from the crystal at rev-vdW-DF2's lattice (a = 3.811 Å), and is 6.6 Å thick, with its lowest 50% of atoms held. In rev-vdW-DF2's tests of this slab with Cl, CO and an adatom, a finer k-mesh than the energies' moved an energy of adsorption by up to 0.01 eV (0.6%), a wider cell (where the site was the same) by 0.04 eV (2.1%), and more held layers by 0.06 eV (3.0%), where the percentages are of those energies' mean size. The clean slab has no moment in rev-vdW-DF2, but r²SCAN+rVV10 has a magnetic state that is 3 meV an atom lower, which isn't used.", "method": "Plane-wave PAW DFT in our DFT code. rev-vdW-DF2 made the structures and vibrations, from starts that learned potentials proposed, and r²SCAN+rVV10, optB88-vdW and RPBE are single points on those structures. optB88-vdW is close kin to rev-vdW-DF2, so their agreement shows little, and RPBE has no dispersion, so it binds large fragments too weakly. A star marks what is adsorbed. Each fragment is alone in its cell on a clean face, where a film that grows is crowded and rough. Energies are electronic, with no zero-point energy unless they say so. The slab is Rh64, with its lowest 32 atoms held, in a cell of 1.01 nm² by 25 Å, with a dipole correction. Its k-mesh is 2×2 shifted for structures and 3×3 shifted for energies, which are extrapolated from a Gaussian smearing of 0.2 eV. Each energy had a search for lower electronic states. rev-vdW-DF2's also tested for a magnet, and the other methods have spin only where it found one. Wavenumbers are with the slab held still, so by the reduced mass the stretch of a bond to one of its atoms is too low, by up to about half where that atom is much the lighter. Reactants and products are each at their lowest found, and apart, from runs that aren't among those timed here. Atoms count as bonded within 1.22 times the sum of their covalent radii plus 0.1 Å, and hollows of different stacking aren't told apart.", "search": "The learned potential PET-MAD began 32 scans, and refined the lowest, which it also tried at 24 other places. Another learned potential climbed from 32 copies of the lowest tops. DFT tried 4 of the lowest paths, and a lower one may exist. Moves between sites and conformers are taken to be faster than the step. One calculator jumped between all these structures, which is the likely cause of any warning on its trajectory's energy.", "known_errors": ["Against 15 barriers of small molecules on Ru, Rh, Ir and NiAl, derived from measurements (three are those of functionals that match molecular beams, one of them RPBE), the mean absolute error was 0.41 eV (46% of the mean size) in rev-vdW-DF2, 0.50 (55%) in r²SCAN+rVV10, 0.35 (39%) in optB88-vdW and 0.16 (18%) in RPBE. On average rev-vdW-DF2 put the 7 from the gas 0.56 eV (77%) too low, the 5 splittings on the surface 0.29 eV (31%) too low and the 3 recombinations 0.28 eV (22%) too high. In rev-vdW-DF2, 29 differences between them of over 0.2 eV (0.87 on average) were 58% off, and 86% had the right sign. So rev-vdW-DF2 missed our pass mark (0.2 eV and 25%, with differences under 50% off and 85% right in sign). RPBE met it. Trends between faces are barely tested. No measured case had a halogen, a precursor or a large ligand, or was on Mo or a silicide.", "In all 26 whole reactions that were checked against tabulated enthalpies (of metal halides, carbonyls and RuO₄), all four methods put the way from the gaseous precursor to the film too far uphill, by a mean 1.6 to 1.9 eV a molecule (47% to 57% of the mean size). Their spread doesn't show this error, and how it's shared among the steps is unknown.", "A random 162 steps were searched again on PET-MAD alone, about three times as hard and from another seed. In rev-vdW-DF2 its top was over 0.1 eV lower (about 14% of a typical barrier) in 24, and that much higher in 11. Only 10 of the lower ones were converged saddles that lead to the products, and those were at most 0.5 eV lower.", "As a test of the program alone, VASP made r²SCAN+rVV10 single points on the same structures for 1099 steps of smaller fragments without spin. Its barriers differed from our DFT code's by a mean 0.004 eV (0.6% of their mean size), and by at most 0.03."], "outcome": "The top is a saddle that was converged on DFT's forces, with a negative curvature along its mode. DFT relaxations from its two sides gave the structures before and after it. Those could stop at 0.05 eV/Å, so either may be a shelf and no true minimum.", "top_above_the_reactants_eV": {"rev-vdW-DF2": 0.4, "r²SCAN+rVV10": 0.41, "optB88-vdW": 0.4, "RPBE": 0.61, "range": "0.21 eV, 46% of their mean size (0.01 eV without RPBE)"}, "reaction_energy_eV": {"rev-vdW-DF2": -0.03, "r²SCAN+rVV10": -0.09, "optB88-vdW": -0.01, "RPBE": 0.12, "range": "0.21 eV, of values near zero (0.08 eV without RPBE)", "signs": "differ, but only by RPBE's"}, "rates": {"about": "By transition-state theory, at kT/h over the highest in free energy of the top and the two sides, with no tunnelling, diffusion or count of equivalent paths. Where two fragments meet, a constant is per site, and is to be multiplied by both coverages. The adsorbate's atoms vibrate harmonically on a rigid slab, with imaginary modes and those under 50 cm⁻¹ raised to that, which understates the entropy of what is loosely bound.", "°C": [200, 300, 400], "forward": {"rev-vdW-DF2_zero_point_change_to_the_top_eV": -0.07, "rev-vdW-DF2_prefactor_over_the_top_at_300_°C_per_s": "1.9e+12", "log10_rate_constant_per_s": {"rev-vdW-DF2": [8.7, 9.4, 9.8], "r²SCAN+rVV10": [8.6, 9.2, 9.7], "optB88-vdW": [8.7, 9.3, 9.8], "RPBE": [6.5, 7.5, 8.3], "range": [2.2, 1.9, 1.5], "range_without_RPBE": [0.1, 0.2, 0.1]}}, "backward": {"rev-vdW-DF2_zero_point_change_to_the_top_eV": -0.05, "rev-vdW-DF2_prefactor_over_the_top_at_300_°C_per_s": "1.8e+12", "log10_rate_constant_per_s": {"rev-vdW-DF2": [8.2, 8.9, 9.4], "r²SCAN+rVV10": [7.4, 8.2, 8.8], "optB88-vdW": [8.4, 9.1, 9.5], "RPBE": [7.6, 8.4, 9.0], "range": [1.0, 0.9, 0.7], "range_without_RPBE": [1.0, 0.9, 0.7]}}}, "in_rev-vdW-DF2": {"apart": {"Rh(C2H4)Cl2*": "Rh to 3 Rh; Cl to 1 Rh; Cl to 2 Rh", "RhCl2*": "Rh to 3 Rh; Cl to 2 Rh; Cl to 1 Rh", "C2H4*": "C to 1 Rh (×2)"}, "along_the_path": {"before": {"eV_against_the_top_on_the_structures_mesh": -0.15, "parting_Rh1–C5_Å": 2.07, "bonded": "Rh to 3 Rh; C to 1 Rh; Cl to 1 Rh (×2)"}, "top": {"eV_against_the_top_on_the_structures_mesh": 0.0, "parting_Rh1–C5_Å": 2.27, "bonded": "Rh to 3 Rh; C to 1 Rh (×2); Cl to 1 Rh (×2)"}, "after": {"eV_against_the_top_on_the_structures_mesh": -0.33, "parting_Rh1–C5_Å": 3.26, "bonded": "Rh to 3 Rh; C to 1 Rh (×2); Cl to 1 Rh (×2)"}}, "at_the_top": {"bonds_to_the_slab_Å": {"Rh1–Rh(s)": [2.55, 2.57, 2.61], "C2–Rh(s)": [2.12], "C5–Rh(s)": [2.42], "Cl8–Rh(s)": [2.38], "Cl9–Rh(s)": [2.38]}, "own_bonds_Å": {"C2–H3": 1.09, "C2–H4": 1.1, "Rh1–C5": 2.27, "C2–C5": 1.43, "Rh1–H6": 1.89, "C5–H6": 1.15, "C5–H7": 1.09, "Rh1–Cl8": 2.44, "Rh1–Cl9": 2.4}, "bader_charge_e": -0.54, "bader_charges_e": {"Rh1": 0.33, "C2": -0.09, "H3": 0.04, "H4": 0.05, "C5": -0.15, "H6": 0.02, "H7": 0.06, "Cl8": -0.4, "Cl9": -0.4}, "work_function_eV": {"clean": 5.43, "with_it": 5.07}, "d_band_centre_of_the_bonded_atoms_when_clean_eV": -1.77, "largest_move_of_a_slab_atom_Å": 0.28, "wavenumbers_cm-1": "121i 47 56 73 86 89 175 186 200 206 211 229 279 411 592 758 883 923 1030 1153 1262 1302 1417 2384 2979 3048 3064", "structure_Å": "Rh1 0.00 0.00 2.01; C2 -3.10 -1.51 2.35; H3 -3.68 -0.62 2.60; H4 -3.60 -2.46 2.59; C5 -1.68 -1.45 2.51; H6 -1.37 -0.57 3.18; H7 -1.16 -2.39 2.72; Cl8 1.92 -1.47 2.33; Cl9 -0.07 2.37 2.38; Rh(s) 0.04 -1.62 -0.04; Rh(s) -1.33 0.72 -0.04; Rh(s) 1.41 0.72 0.00; Rh(s) -2.62 -1.60 0.28; Rh(s) 2.75 -1.62 0.11; Rh(s) 0.05 3.05 0.10"}}, "run_times": ["a search for a fragment's poses with the learned potential PET-MAD (73 atoms): 592 s on 16 vCPUs (Intel Xeon).", "a search for a step's saddles with the learned potential PET-MAD (73 atoms): 2,008 s on 16 vCPUs (Intel Xeon).", "rev-vdW-DF2 search for a saddle and its ends in our DFT code, with the learned potential PET-MAD choosing the steps, 2 runs (73 atoms): 661 to 1,029 s each on 16 vCPUs (AMD EPYC, Intel Xeon).", "rev-vdW-DF2 relaxation of a slab in our DFT code (64 atoms): 27 s on 16 vCPUs (AMD EPYC).", "rev-vdW-DF2 single point on a slab in our DFT code, with a search for lower electronic states, 3 runs (64 to 73 atoms): 18 to 553 s each on 16 vCPUs (AMD EPYC, Intel Xeon).", "r²SCAN+rVV10 single point on a slab in our DFT code, with a search for lower electronic states, 2 runs (64 to 73 atoms): 101 to 216 s each on 16 vCPUs (AMD EPYC).", "optB88-vdW single point on a slab in our DFT code, with a search for lower electronic states, 2 runs (64 to 73 atoms): 40 to 198 s each on 16 vCPUs (AMD EPYC, Intel Xeon).", "RPBE single point on a slab in our DFT code, with a search for lower electronic states, 2 runs (64 to 73 atoms): 29 to 50 s each on 16 vCPUs (AMD EPYC).", "searches for saddles and their ends with a learned potential, and not DFT (73 atoms): 21 s on one shared H100.", "rev-vdW-DF2 force constants of an adsorbate by finite differences in our DFT code, 2 runs (73 atoms): 315 to 542 s each on 16 vCPUs (AMD EPYC)."]}